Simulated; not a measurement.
{"formula": "K4Ce3BiSe8", "space_group": "R-3m", "property": "orbital make-up of the electronic states", "method": {"name": "r²SCAN+rVV10, with Löwdin's projections of the states", "program": "our DFT code", "known_error": "In our tests on 61 crystals, our DFT code and VASP agreed within 0.05 eV on a centre and 1 point on a share nine times in ten, but another choice of orbitals often changes a share by 10 to 60% of itself, and typically moves a centre by 0.1 eV, or by 0.3 for an early metal's d and 0.7 for a metal's p."}, "notes": ["Our DFT code projects the states on free atoms' orbitals, made orthogonal by Löwdin's method, and our own script averages over energy, so counts and shares are approximate.", "A shell's centre is the mean energy of the middle 80% of its filled states, over all its element's atoms, and its marks are the means around their 10% and 90% points. Its count includes its share of the bonds, so a formally empty shell has one too.", "Energies are from the valence-band top, and states are counted down to −12 eV, or −17 for K 3p, Ce 5d, Bi 6s, Bi 6p and Se 4p. A shell may have gaps between its marks, so its centre is a mean and needn't be a level. Weight in a distant band can pull a mark far out, and the centre too.", "The shares of the highest filled and the lowest empty state are means over any states that are degenerate with them. Those within 0.3 eV can differ, since a flatter band nearby can outweigh that state.", "The rest of the states lies in shells that aren't named, such as most elements' outer s, or in no orbital, as between the atoms. Most metals' empty p shells aren't projected on, so their neighbours' counts and shares take in part of that weight.", "The d shell of Ce is wide enough to take in part of the neighbours' states, so its weight in the filled states can be too high.", "These states are calculated without spin–orbit coupling, which would split Bi 6p, Ce 4f and Se 4p, and could mix or swap the make-up of the band edges.", "The remaining notes are on the crystal's structure and ground state.", "r²SCAN leaves the 4f electron of trivalent Ce at the Fermi level, which can make an insulator a metal. A partly filled 4f shell has several states in r²SCAN, and a calculation can end in one that is up to 0.1 eV per atom above the lowest.", "The ground state leaves out spin–orbit coupling, which may narrow or close its gap.", "r²SCAN+rVV10 can choose the wrong magnetic order, or give one to a crystal that really has none."], "caution": "The crystal's structure or ground state is in some doubt; see the notes after the results.", "structure": {"cell": {"a": 8.686, "c": 22.659}, "sites": [["K", "3a", 0, 0, 0], ["K", "9e", 0.5, 0, 0], ["Ce", "9d", 0.5, 0, 0.5], ["Bi", "3b", 0, 0, 0.5], ["Se", "6c", 0, 0, 0.2381], ["Se", "18h", 0.1677, 0.8323, 0.0952]], "relaxed_in": "r²SCAN+rVV10", "starting_structure": "a calculated one from the Alexandria database"}, "values": {"filled_shells": {"K 3p": {"electrons_per_atom": 6.0, "centre_eV": -14.4, "lower_mark_eV": -14.6, "upper_mark_eV": -14.2}, "Ce 5d": {"electrons_per_atom": 1.7, "centre_eV": null, "lower_mark_eV": null, "upper_mark_eV": -2.3}, "Ce 4f": {"electrons_per_atom": 1.2, "centre_eV": -0.25, "lower_mark_eV": -2.1, "upper_mark_eV": 0.0}, "Bi 6s": {"electrons_per_atom": 2.0, "centre_eV": -11.15, "lower_mark_eV": -13.7, "upper_mark_eV": -4.9}, "Bi 6p": {"electrons_per_atom": 2.2, "centre_eV": null, "lower_mark_eV": null, "upper_mark_eV": -3.7}, "Se 4p": {"electrons_per_atom": 4.8, "centre_eV": -2.66, "lower_mark_eV": -4.0, "upper_mark_eV": -1.9}}, "shares_within_0.3_eV_of_the_valence_band_top_percent": {"Ce 4f": 99}, "shares_within_0.3_eV_of_the_conduction_band_bottom_percent": {"Ce 4f": 90, "Ce 5d": 4, "Se 4p": 3, "Bi 6p": 1, "the rest": 2}, "shares_of_the_highest_filled_state_percent": {"Ce 4f": 100}, "shares_of_the_lowest_empty_state_percent": {"Ce 4f": 65, "Bi 6p": 19, "Se 4p": 6, "the rest": 10}, "other_spins_edge_below_the_valence_band_top_eV": 0.03, "other_spins_edge_above_the_conduction_band_bottom_eV": 0.07, "top_and_bottom_have_opposite_spins": false}, "ground_state": {"method": "r²SCAN+rVV10", "program": "our DFT code", "energy_above_hull_meV_per_atom": 1, "magnetic_order": "ferrimagnetic", "kind_of_order_is_decided_in_this_method": false}, "notes_on_the_results": {"notes": ["Part of Ce 5d lies far down, among the s bands, which pull its lower mark down to −11.9 eV, and can pull its centre too, which comes out at −3.81 eV, so neither is given as a value.", "Part of Bi 6p lies far down, among the s bands, which pull its lower mark down to −10.4 eV, and can pull its centre too, which comes out at −4.62 eV, so neither is given as a value.", "The highest energy at which K 3p holds most of the states is −14.26 eV, and the next band begins 0.30 eV above that.", "The remaining notes are on the crystal's structure and ground state.", "The magnetic order is undecided, since the lowest states are too close to rank with confidence.", "Beside the open 4f shell of trivalent Ce, the gap in r²SCAN+rVV10 usually opens at the 4f levels, and one of this size was typically a third of HSE06's in our tests."]}, "run_times": {"this_property": ["Our DFT code, r²SCAN+rVV10 single point with density of states (16 atoms, 4×4×4 k-mesh, 8×8×8 k-mesh for the density of states, spin-polarised): 11 min on 16 vCPUs (Intel Xeon)."]}}